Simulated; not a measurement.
{"formula": "AgBi2TaO6", "space_group": "P2_1/c", "property": "orbital make-up of the electronic states", "method": {"name": "r²SCAN, with Löwdin's projections of the states", "program": "our DFT code", "known_error": "In our tests on 61 crystals, our DFT code and VASP agreed within 0.05 eV on a centre and 1 point on a share nine times in ten, but another choice of orbitals often changes a share by 10 to 60% of itself, and typically moves a centre by 0.1 eV, or by 0.3 for an early metal's d and 0.7 for a metal's p."}, "notes": ["Our DFT code projects the states on free atoms' orbitals, made orthogonal by Löwdin's method, and our own script averages over energy, so counts and shares are approximate.", "A shell's centre is the mean energy of the middle 80% of its filled states, over all its element's atoms, and its marks are the means around their 10% and 90% points. Its count includes its share of the bonds, so a formally empty shell has one too.", "What a shell has below the lowest energy that is counted, as in the 2s bands of N, O and F, is left out, so its count can be short.", "Energies are from the valence-band top, and states are counted down to −12 eV, or −17 for Bi 6s. A shell may have gaps between its marks, so its centre is a mean and needn't be a level. Weight in a distant band can pull a mark far out, and the centre too.", "The shares of the highest filled and the lowest empty state are means over any states that are degenerate with them. Those within 0.3 eV can differ, since a flatter band nearby can outweigh that state.", "The rest of the states lies in shells that aren't named, such as most elements' outer s, or in no orbital, as between the atoms. Most metals' empty p shells aren't projected on, so their neighbours' counts and shares take in part of that weight.", "These states are calculated without spin–orbit coupling, which would split Bi 6p and Ta 5d.", "The remaining notes are on the crystal's structure and ground state.", "r²SCAN puts Cu's and Ag's filled d levels too high, so such a compound's gap is typically 0.8 to 1.5 eV too narrow, and can close.", "With spin–orbit coupling a gap in r²SCAN is usually too narrow, so it needn't be nearer the real one than the gap without."], "values": {"filled_shells": {"Ag 4d": {"electrons_per_atom": 9.8, "centre_eV": -2.29, "lower_mark_eV": -3.9, "upper_mark_eV": -0.8}, "Bi 6s": {"electrons_per_atom": 1.7, "centre_eV": -8.43, "lower_mark_eV": -10.2, "upper_mark_eV": -1.2}, "Bi 6p": {"electrons_per_atom": 1.3, "centre_eV": -4.18, "lower_mark_eV": -5.6, "upper_mark_eV": -1.6}, "Ta 5d": {"electrons_per_atom": 2.3, "centre_eV": -4.32, "lower_mark_eV": -6.1, "upper_mark_eV": -1.9}, "O 2p": {"electrons_per_atom": 5.0, "centre_eV": -3.03, "lower_mark_eV": -5.5, "upper_mark_eV": -1.1}}, "shares_within_0.3_eV_of_the_valence_band_top_percent": {"O 2p": 49, "Ag 4d": 37, "Bi 6s": 4, "Ta 5d": 2, "Bi 6p": 1, "the rest": 6}, "shares_within_0.3_eV_of_the_conduction_band_bottom_percent": {"Bi 6p": 39, "Ta 5d": 14, "O 2p": 8, "Ag 4d": 4, "Bi 6s": 2, "the rest": 33}, "shares_of_the_highest_filled_state_percent": {"O 2p": 52, "Ag 4d": 36, "Bi 6s": 5, "Bi 6p": 1, "the rest": 6}, "shares_of_the_lowest_empty_state_percent": {"Bi 6p": 40, "Ta 5d": 14, "O 2p": 5, "Ag 4d": 4, "Bi 6s": 2, "the rest": 36}}, "structure": {"cell": {"a": 5.742, "b": 5.26, "c": 11.191, "beta": 119.12}, "sites": [["Ag", "2a", 0, 0, 0], ["Bi", "4e", 0.2071, 0.0449, 0.7182], ["Ta", "2d", 0.5, 0, 0.5], ["O", "4e", 0.1573, 0.1953, 0.4232], ["O", "4e", 0.3015, 0.7636, 0.8653], ["O", "4e", 0.4164, 0.6732, 0.1356]], "relaxed_in": "r²SCAN", "starting_structure": "a calculated one from the Alexandria database"}, "ground_state": {"method": "r²SCAN", "program": "our DFT code", "energy_above_hull_meV_per_atom": 51, "magnetic_order": "none"}, "run_times": {"this_property": ["Our DFT code, r²SCAN single point with density of states (20 atoms, 75 k-points, 660-point k-mesh for the density of states): 39 s on 16 vCPUs (AMD EPYC)."]}}